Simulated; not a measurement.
{"step": "TiBr4* + Al* → TiBr3* + AlBr*", "face": "γ-TiAl(110)", "about": "Part of a network of reactions for the thermal atomic layer deposition of TiAl on itself. The slab was cut from the crystal at rev-vdW-DF2's lattice (a = 2.808, c = 4.064 Å), and is 8.4 Å thick, with its lowest 57% of atoms held and Al outermost. Its indices are those of the usual four-atom cell, whose a is √2 times that one. In rev-vdW-DF2 it had the lowest surface energy, by only 1 to 3%, of 8 endings of 5 low-index faces that aren't polar, each in its smallest cell, at chemical potentials midway between those of the film's equilibria with its two neighbouring solids. In rev-vdW-DF2's tests of this slab with Cl, CO and an adatom, a finer k-mesh than the energies' moved an energy of adsorption by up to 0.02 eV (1.3%), a wider cell (where the site was the same) by 0.02 eV (1.4%), and more held layers by 0.09 eV (6.0%), where the percentages are of those energies' mean size. The film is taken to be this form of the crystal, though it may grow in another, or be amorphous. The clean slab has no moment in rev-vdW-DF2, but r²SCAN+rVV10 has a magnetic state that is 5 meV an atom lower, which isn't used.", "method": "Plane-wave PAW DFT in our DFT code. rev-vdW-DF2 made the structures and vibrations, from starts that learned potentials proposed, and r²SCAN+rVV10, optB88-vdW and RPBE are single points on those structures. optB88-vdW is close kin to rev-vdW-DF2, so their agreement shows little, and RPBE has no dispersion, so it binds large fragments too weakly. A star marks what is adsorbed. Each fragment is alone in its cell on a clean face, where a film that grows is crowded and rough. Energies are electronic, with no zero-point energy unless they say so. The slab is Al48Ti36, with its lowest 48 atoms held, in a cell of 1.37 nm² by 25 Å, with a dipole correction. Its k-mesh is 2×2 shifted for structures and 3×3 for energies, which are extrapolated from a Gaussian smearing of 0.2 eV. Each energy had a search for lower electronic states. rev-vdW-DF2's also tested for a magnet, and the other methods have spin only where it found one. Wavenumbers are with the slab held still, so by the reduced mass the stretch of a bond to one of its atoms is too low, by up to about half where that atom is much the lighter. Reactants and products are each at their lowest found, and apart, from runs that aren't among those timed here. For a metal complex that any cycle doses, a whole silane, H2, O2, O3 and N2O, that is only among the forms in which it lands from the gas. Atoms count as bonded within 1.22 times the sum of their covalent radii plus 0.1 Å, and hollows of different stacking aren't told apart.", "search": "The learned potential PET-MAD began 18 scans and 40 guesses with the bonds half made, and refined the lowest, which it also tried at 24 other places. Another learned potential climbed from 32 copies of the lowest tops. DFT tried 2 of the lowest paths, and a lower one may exist. Moves between sites and conformers are taken to be faster than the step. One calculator jumped between all these structures, which is the likely cause of any warning on its trajectory's energy.", "known_errors": ["Against 15 barriers of small molecules on Ru, Rh, Ir and NiAl, derived from measurements (three are those of functionals that match molecular beams, one of them RPBE), the mean absolute error was 0.41 eV (46% of the mean size) in rev-vdW-DF2, 0.50 (55%) in r²SCAN+rVV10, 0.35 (39%) in optB88-vdW and 0.16 (18%) in RPBE. On average rev-vdW-DF2 put the 7 from the gas 0.56 eV (77%) too low, the 5 splittings on the surface 0.29 eV (31%) too low and the 3 recombinations 0.28 eV (22%) too high. In rev-vdW-DF2, 29 differences between them of over 0.2 eV (0.87 on average) were 58% off, and 86% had the right sign. So rev-vdW-DF2 missed our pass mark (0.2 eV and 25%, with differences under 50% off and 85% right in sign). RPBE met it. Trends between faces are barely tested. No measured case had a halogen, a precursor or a large ligand, or was on Mo or a silicide.", "In all 26 whole reactions that were checked against tabulated enthalpies (of metal halides, carbonyls and RuO₄), all four methods put the way from the gaseous precursor to the film too far uphill, by a mean 1.6 to 1.9 eV a molecule (47% to 57% of the mean size). Their spread doesn't show this error, and how it's shared among the steps is unknown.", "A random 162 steps were searched again on PET-MAD alone, about three times as hard and from another seed. In rev-vdW-DF2 its top was over 0.1 eV lower (about 14% of a typical barrier) in 24, and that much higher in 11. Only 10 of the lower ones were converged saddles that lead to the products, and those were at most 0.5 eV lower.", "As a test of the program alone, VASP made r²SCAN+rVV10 single points on the same structures for 1099 steps of smaller fragments without spin. Its barriers differed from our DFT code's by a mean 0.004 eV (0.6% of their mean size), and by at most 0.03."], "outcome": "The top is a saddle that was converged on DFT's forces, with a negative curvature along its mode. DFT relaxations from its two sides gave the structures before and after it. Those could stop at 0.05 eV/Å, so either may be a shelf and no true minimum.", "top_above_the_reactants_eV": {"rev-vdW-DF2": 0.08, "r²SCAN+rVV10": 0.11, "optB88-vdW": 0.1, "RPBE": 0.14, "range": "0.06 eV, 56% of their mean size (0.03 eV without RPBE)"}, "reaction_energy_eV": {"rev-vdW-DF2": -0.52, "r²SCAN+rVV10": -0.61, "optB88-vdW": -0.52, "RPBE": -0.79, "range": "0.27 eV, 44% of their mean size (0.09 eV without RPBE)", "signs": "agree"}, "rates": {"about": "By transition-state theory, at kT/h over the highest in free energy of the top and the two sides, with no tunnelling, diffusion or count of equivalent paths. Where two fragments meet, a constant is per site, and is to be multiplied by both coverages. The adsorbate's atoms vibrate harmonically on a rigid slab, with imaginary modes and those under 50 cm⁻¹ raised to that, which understates the entropy of what is loosely bound.", "°C": [200, 300, 400], "forward": {"rev-vdW-DF2_zero_point_change_to_the_top_eV": -0.01, "rev-vdW-DF2_prefactor_over_the_top_at_300_°C_per_s": "2.7e+12", "log10_rate_constant_per_s": {"rev-vdW-DF2": [11.6, 11.8, 11.9], "r²SCAN+rVV10": [11.4, 11.6, 11.7], "optB88-vdW": [11.4, 11.6, 11.7], "RPBE": [11.0, 11.2, 11.4], "range": [0.6, 0.6, 0.5], "range_without_RPBE": [0.2, 0.2, 0.2]}}, "backward": {"rev-vdW-DF2_zero_point_change_to_the_top_eV": -0.01, "rev-vdW-DF2_prefactor_over_the_top_at_300_°C_per_s": "6.3e+11", "log10_rate_constant_per_s": {"rev-vdW-DF2": [5.5, 6.6, 7.4], "r²SCAN+rVV10": [4.3, 5.6, 6.5], "optB88-vdW": [5.3, 6.5, 7.3], "RPBE": [1.9, 3.7, 4.9], "range": [3.6, 2.9, 2.5], "range_without_RPBE": [1.2, 1.0, 0.9]}}}, "in_rev-vdW-DF2": {"apart": {"TiBr4*": "Ti to 4 Al and 1 Ti; Br to 1 Al (×4)", "Al*": "Al to 4 Al and 1 Ti", "AlBr*": "Al to 4 Al and 1 Ti", "TiBr3*": "Ti to 4 Al and 1 Ti; Br to 1 Al (×3)"}, "along_the_path": {"before": {"eV_against_the_top_on_the_structures_mesh": -0.05, "parting_Ti1–Br3_Å": 2.61, "forming_Br3–Al6_Å": 3.44, "bonded": "Ti to 4 Al and 1 Ti; Br to 1 Al (×4); Al to 4 Al and 2 Ti"}, "top": {"eV_against_the_top_on_the_structures_mesh": 0.0, "parting_Ti1–Br3_Å": 2.78, "forming_Br3–Al6_Å": 2.83, "bonded": "Ti to 4 Al and 1 Ti; Br to 1 Al (×4); Al to 4 Al and 1 Ti"}, "after": {"eV_against_the_top_on_the_structures_mesh": -0.6, "parting_Ti1–Br3_Å": 5.51, "forming_Br3–Al6_Å": 2.28, "bonded": "Ti to 4 Al and 1 Ti; Br to 1 Al (×3); Al to 4 Al and 1 Ti"}}, "at_the_top": {"bonds_to_the_slab_Å": {"Ti1–Ti(s)": [2.8], "Ti1–Al(s)": [2.93, 2.95, 2.97, 2.98], "Br2–Al(s)": [2.51], "Br3–Al(s)": [2.67], "Br4–Al(s)": [2.54], "Br5–Al(s)": [2.53], "Al6–Ti(s)": [2.59], "Al6–Al(s)": [2.76, 2.79, 2.81, 2.88]}, "own_bonds_Å": {"Ti1–Br2": 2.61, "Ti1–Br3": 2.78, "Ti1–Br4": 2.58, "Ti1–Br5": 2.59, "Br3–Al6": 2.83}, "bader_charge_e": -1.61, "bader_charges_e": {"Ti1": 1.17, "Br2": -0.7, "Br3": -0.72, "Br4": -0.69, "Br5": -0.7, "Al6": 0.03}, "work_function_eV": {"clean": 4.29, "with_it": 4.6}, "d_band_centre_of_the_bonded_atoms_when_clean_eV": 1.13, "largest_move_of_a_slab_atom_Å": 0.18, "wavenumbers_cm-1": "29i 31 42 59 79 90 97 103 106 112 117 123 134 182 207 223 224 248", "structure_Å": "Ti1 0.00 0.00 1.65; Br2 -1.77 1.67 2.60; Br3 1.91 -1.76 2.64; Br4 -1.60 -1.80 2.58; Br5 1.73 1.69 2.58; Al6 4.09 -2.81 1.19; Ti(s) -0.07 0.02 -1.15; Al(s) 1.97 -1.40 0.00; Al(s) -2.11 -1.42 0.12; Al(s) 2.09 1.40 0.10; Al(s) -2.14 1.42 0.13; Ti(s) 3.93 -2.80 -1.40; Al(s) 6.19 -4.21 -0.01; Al(s) 1.91 -4.23 -0.05; Al(s) 6.21 -1.45 0.04"}}, "doubts": ["Some of these results are doubtful; see the notes after them."], "notes_on_the_results": {"doubts": ["TiBr3* has a moment, but r²SCAN+rVV10 would make the whole slab a magnet. So that method ran without spin, and its energy includes rev-vdW-DF2's change with spin, of -0.00 eV.", "TiBr3* has a moment in RPBE that differs from rev-vdW-DF2's by over 2 μB, so that energy may include the slab's own magnetism."]}, "run_times": ["a search for a fragment's poses with the learned potential PET-MAD (89 atoms): 1,091 s on 16 vCPUs (AMD EPYC).", "a search for a step's saddles with the learned potential PET-MAD (90 atoms): 1,056 s on 16 vCPUs (AMD EPYC).", "rev-vdW-DF2 search for a saddle and its ends in our DFT code, with the learned potential PET-MAD choosing the steps (90 atoms): 1,562 s on 16 vCPUs (AMD EPYC).", "rev-vdW-DF2 relaxation of a slab in our DFT code (84 atoms): 24 s on 16 vCPUs (AMD EPYC).", "rev-vdW-DF2 single point on a slab in our DFT code, with a search for lower electronic states, 3 runs (84 to 90 atoms): 22 to 410 s each on 16 vCPUs (AMD EPYC, Intel Xeon).", "r²SCAN+rVV10 single point on a slab in our DFT code, with a search for lower electronic states, 2 runs (84 to 90 atoms): 85 to 164 s each on 16 vCPUs (AMD EPYC).", "optB88-vdW single point on a slab in our DFT code, with a search for lower electronic states, 2 runs (84 to 90 atoms): 35 to 41 s each on 16 vCPUs (AMD EPYC).", "RPBE single point on a slab in our DFT code, with a search for lower electronic states, 2 runs (84 to 90 atoms): 26 to 44 s each on 16 vCPUs (AMD EPYC).", "searches for saddles and their ends with a learned potential, and not DFT (90 atoms): 10 s on one shared H100.", "rev-vdW-DF2 force constants of an adsorbate by finite differences in our DFT code (90 atoms): 2,101 s on 16 vCPUs (Intel Xeon)."]}